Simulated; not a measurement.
{"formula": "SrAu2Ge2", "space_group": "P4/nmm", "property": "Bader charges", "method": {"name": "r²SCAN, with Bader's analysis of the density", "program": "our DFT code", "known_error": "In our tests on over 100 crystals, our DFT code's and VASP's mean charges of an element differed by 0.01 e in the median, and by about 0.3 e at most, in perchlorates, where our DFT code's match a calculation with all the electrons."}, "notes": ["Sites are numbered by element in the order of the structure's list, and are given only where an element's atoms differ by 0.05 e or more.", "A Bader charge is not an oxidation state: in a salt it's usually smaller, and in an alloy it also counts how the atoms share the space.", "Our own script averages the atoms' charges, and gives any maximum of the density on a bond between two like atoms of a non-metal or metalloid to those atoms.", "Electrons between the atoms, as in an electride, count as an atom's unless the density has a maximum there.", "The values leave out spin–orbit coupling."], "structure": {"origin_choice": 2, "cell": {"a": 4.492, "c": 10.66}, "sites": [["Sr", "2c", 0.25, 0.25, 0.2462], ["Au", "2a", 0.75, 0.25, 0], ["Au", "2c", 0.25, 0.25, 0.6301], ["Ge", "2b", 0.75, 0.25, 0.5], ["Ge", "2c", 0.25, 0.25, 0.8692]], "relaxed_in": "r²SCAN", "starting_structure": "a calculated one from the Open Quantum Materials Database"}, "values": {"mean_charges_e": {"Sr": 1.45, "Au": -0.84, "Ge": 0.11}, "charges_of_unlike_sites_e": {"Au1": -0.69, "Au2": -0.98, "Ge1": 0.14, "Ge2": 0.08}, "mean_basin_volumes_Å3": {"Sr": 18.8, "Au": 25.2, "Ge": 19.2}}, "ground_state": {"method": "r²SCAN", "program": "our DFT code", "energy_above_hull_meV_per_atom": 0, "magnetic_order": "none"}, "run_times": {"this_property": ["Our DFT code, r²SCAN single point with Bader charges (10 atoms, 384 k-points): 27 s on 4 vCPUs (AMD EPYC)."]}}